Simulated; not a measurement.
{"formula": "Mn2RhGa", "space_group": "F-43m", "property": "magnetic moments under pressure", "method": {"name": "r²SCAN, from cells of slightly less and more volume with the shape and atoms relaxed, at 0 K", "program": "dft", "known_error": "In our tests of r²SCAN on three strongly magnetic metals, the net moment's fall with pressure was within 12% of the measured one in two of them, but three times too small in YFe₂, and in 29 crystals whose d ln m/d ln V was 1 or more, another meta-GGA found no magnetic order in half, and typically differed by a factor of two in the rest."}, "notes": ["r²SCAN can give V, Cr or Mn moments that are too large, or that the real metal lacks, and may then make it far too soft. In one test, on ten metals in which a third or more of the atoms were of those elements and had at least 1 μB, three bulk moduli were 24 to 43% below the measured ones, and the rest within 18%.", "The remaining notes are on the crystal's structure and ground state.", "r²SCAN can give a metal moments that are too large, or that the real one lacks, and can choose the wrong order.", "r²SCAN's large moments on Mn made several metals' volumes over 5% too large in our tests."], "caution": "Some of these results are doubtful; see the notes after them.", "values": {"log_moment_slope_with_log_volume": 0.67, "hydrostatic_bulk_modulus_GPa": 132}, "structure": {"cell": {"a": 6.059}, "sites": [["Mn", "4a", 0, 0, 0], ["Mn", "4c", 0.25, 0.25, 0.25], ["Rh", "4b", 0.5, 0.5, 0.5], ["Ga", "4d", 0.75, 0.75, 0.75]], "relaxed_in": "r²SCAN", "starting_structure": "a calculated one from the Alexandria database"}, "ground_state": {"method": "r²SCAN", "program": "dft", "energy_above_hull_meV_per_atom": 4, "magnetic_order": "ferrimagnetic"}, "notes_on_the_results": {"notes": ["With 2% less and more volume (steps of 0.02 in ln V), and the shape and atoms relaxed, in the same magnetic order, the pressure changes by +2.75 and −2.55 GPa, which is a bulk modulus of 132 GPa.", "The integral of the spin density's size, which is 2.04 μB per atom, changes by −1.38% when squeezed and by +1.29% when stretched, so d ln m/d ln V is 0.67. The net moment changes by +0.051 and −0.042 μB per formula unit.", "In this method a strain lowers the structure's energy, so it is mechanically unstable, and these results are for it with its symmetry kept."]}, "run_times": {"this_property": ["r²SCAN relaxation in a fixed cell, 3 runs (4 atoms, 16×16×16 k-mesh, spin-polarised, 1 step): 8 to 9 s each on 16 vCPUs (AMD EPYC), summing to 26 s."]}}